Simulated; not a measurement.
{"formula": "Y3RuAg2", "space_group": "P4/mmm", "property": "electric field gradients and quadrupole couplings", "method": {"name": "r²SCAN", "program": "dft", "known_error": "In our tests on 74 crystals, 83 quadrupole couplings of various elements lay typically 10% from the measured ones, and within 25% four times in five, though small ones can be far off."}, "notes": ["The gradients are for atoms at rest. Vzz is the tensor's principal value of largest size. A coupling is the size of eQVzz/h, for the isotope's tabulated quadrupole moment Q (Stone, IAEA, INDC(NDS)-0833, 2021). A site's number counts its element's sites in the structure's order."], "caution": "Some of these results are doubtful; see the notes after them.", "structure": {"cell": {"a": 3.495, "c": 10.963}, "sites": [["Y", "1a", 0, 0, 0], ["Y", "2g", 0, 0, 0.3506], ["Ru", "1d", 0.5, 0.5, 0.5], ["Ag", "2h", 0.5, 0.5, 0.1728]], "relaxed_in": "r²SCAN", "starting_structure": "a calculated one from the Alexandria database"}, "values": {"sites": {"Y1": {"Vzz_1e21_V_per_m2": -2.23, "asymmetry": 0.0}, "Y2": {"Vzz_1e21_V_per_m2": 0.84, "asymmetry": 0.0}, "Ru": {"Vzz_1e21_V_per_m2": 2.48, "asymmetry": 0.0, "Vzz_axis": "along c", "isotope": "101Ru", "quadrupole_coupling_size_MHz": 27.6, "highest_NQR_line_MHz": 8.28}, "Ag": {"Vzz_1e21_V_per_m2": -1.11, "asymmetry": 0.0}}}, "ground_state": {"method": "r²SCAN", "program": "dft", "energy_above_hull_meV_per_atom": 10, "magnetic_order": "none"}, "notes_on_the_results": {"notes": ["By Löwdin's projections, Ru's d orbitals hold 7.54 electrons, and dxy + dx²−y² − (dxz + dyz)/2 − dz² is −0.11, with z along the axis of Vzz. These counts move charge from anions to cations, so they compare only between sites with like neighbours, and to about 0.03 electron. A positive imbalance makes Vzz more positive, but uneven p orbitals, which aren't counted, often outweigh it.", "At Y1, Y2 and Ag, a coarser mesh of k-points may change the gradient by up to a quarter, or by 0.04 × 10²¹ V/m² where it is small."]}, "run_times": {"this_property": ["r²SCAN single point with electric field gradients (6 atoms, 2,890 k-points): 10 s on 16 vCPUs (AMD EPYC).", "r²SCAN single point with electric field gradients (6 atoms, 1,296 k-points): 18 s on 4 vCPUs (AMD EPYC).", "r²SCAN single point (6 atoms, 726 k-points): 17 s on 4 vCPUs (AMD EPYC).", "Together these used 5.0 vCPU-minutes."]}}